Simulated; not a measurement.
{"formula": "FeTiO3", "space_group": "P1", "property": "band gap and magnetic moments under pressure", "method": {"name": "r²SCAN+U (U = 2.5 eV on Fe and 1.4 eV on Ti), from cells of slightly less and more volume with the shape and atoms relaxed, at 0 K", "program": "dft", "known_error": "In our tests of r²SCAN on nine mostly stiff crystals without moments, the gap's dE/d ln V was on average 1.0 eV from the measured one and its dE/dP 7 meV per GPa, though a soft crystal's error per GPa can be many times that, and those tests say nothing of a magnet's slopes."}, "notes": ["The remaining notes are on the crystal's structure and ground state.", "The crystal's structure is within 0.1 Å of space group P-1.", "In our tests on oxides, the gap in r²SCAN with a U missed measured ones by 0.5 eV on average, and was about as often too wide as too narrow.", "r²SCAN+U can choose the wrong magnetic order, or give one to a crystal that really has none.", "With a U, an order of the d orbitals can distort a crystal far more than it really does."], "structure": {"cell": {"a": 5.078, "b": 5.108, "c": 5.515, "alpha": 63.23, "beta": 89.99, "gamma": 60.24}, "sites": [["Fe", "1a", 0, 0, 0], ["Fe", "1a", 0.2948, 0.4211, 0.8707], ["Ti", "1a", 0.5012, 0.002, 0.497], ["Ti", "1a", 0.791, 0.4189, 0.3739], ["O", "1a", 0.0817, 0.2237, 0.1917], ["O", "1a", 0.2027, 0.1983, 0.6662], ["O", "1a", 0.426, 0.4856, 0.2057], ["O", "1a", 0.585, 0.5438, 0.6675], ["O", "1a", 0.6947, 0.8758, 0.2057], ["O", "1a", 0.8633, 0.9314, 0.6752]], "relaxed_in": "r²SCAN+U (U = 2.5 eV on Fe and 1.4 eV on Ti)", "starting_structure": "a measured one from the Crystallography Open Database"}, "values": {"gap_slope_with_pressure_meV_per_GPa": -14.8, "gap_slope_with_log_volume_eV": 2.7, "least_direct_gap_slope_with_log_volume_eV": 2.61, "log_moment_slope_with_log_volume": 0.05, "hydrostatic_bulk_modulus_GPa": 182}, "measured": ["The measured bulk modulus is 177 GPa, with its pressure derivative assumed to be 4, at room temperature, by x-ray diffraction under pressure, on a single crystal (Wechsler and Prewitt, American Mineralogist, 1984).", "A bulk modulus that is fitted to volumes under pressure depends on how fast the fit lets it rise with pressure, and can be off by several per cent. At room temperature it also tends to lie below its value at 0 K.", "Measured on FeTiO3 (ilmenite, R-3): bulk modulus 170 GPa (refined with K' = 8).", "Measured on FeTiO3 (ilmenite, R-3): bulk modulus 177 GPa (K' fixed at 4, high-pressure X-ray diffraction).", "Measured on TiFeO3 (R-3): bulk modulus 181 GPa (powder, synchrotron X-ray diffraction in a multi-anvil press)."], "ground_state": {"method": "r²SCAN+U", "program": "dft", "energy_above_hull_meV_per_atom": 0, "band_gap_eV": 1.99, "magnetic_order": "antiferromagnetic"}, "notes_on_the_results": {"notes": ["With 2% less and more volume (steps of 0.02 in ln V), and the shape and atoms relaxed, in the same magnetic order, the pressure changes by +3.80 and −3.47 GPa, which is a bulk modulus of 182 GPa. Each 1% of volume changes a by 0.25%, b by 0.25% and c by 0.37%, and the angles too.", "The r²SCAN+U gap changes by −52 meV when squeezed and by +56 meV when stretched, so dE/d ln V is 2.70 eV and dE/dP is −14.8 meV per GPa.", "The least direct gap changes by −50 meV when squeezed and by +54 meV when stretched, so its dE/d ln V is 2.61 eV and its dE/dP is −14.3 meV per GPa.", "The integral of the spin density's size, which is 0.79 μB per atom, changes by −0.11% when squeezed and by +0.11% when stretched, so d ln m/d ln V is 0.05.", "The remaining notes are on the crystal's structure and ground state.", "The crystal's relaxation began in space group R-3 with 10 atoms in the primitive cell, and didn't keep that symmetry."]}, "run_times": {"this_property": ["r²SCAN+U relaxation in a fixed cell, 9 runs (20 atoms, 192 k-points, spin-polarised): from 74 s (2 steps) to 3.5 min (6 steps) on 16 vCPUs (AMD EPYC), summing to 23 min.", "r²SCAN+U single point with band energies, 3 runs (20 atoms, 192 k-points, spin-polarised): from 46 s to 96 s (both of those: bands at 90 k-points) on 16 vCPUs (AMD EPYC), summing to 3.3 min.", "Together these used 7.0 vCPU-hours."]}}